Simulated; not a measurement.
{"formula": "CuMg30AlO32", "space_group": "P4/mmm", "property": "large polarons", "method": {"name": "r²SCAN, by Fröhlich's model and Feynman's solution of it, from the band masses, the Born charges and the vibrations at Γ", "program": "dft", "known_error": "In our tests on six simple semiconductors and halides, the electrons' coupling lay within 20% of the value that follows from measurements in five (listed by Devreese, arXiv:cond-mat/0004497) and was half of it in CuCl (whose measured phonon we took from memory), and holes, edges of d or f bands and compounds of Pb, Bi or Po weren't tested."}, "notes": ["Masses are in electron masses, at the polar phonons' energy from each band edge, and α is the Fröhlich coupling. The model leaves out short-range forces, which can trap a carrier whatever its α.", "The remaining notes are on the crystal's structure and ground state.", "r²SCAN binds monovalent Cu in oxides too weakly against divalent Cu and the metal, by about 0.1 eV for each Cu atom in our test against measurement. So it makes Cu₂O unstable against CuO and Cu, though the real one is stable.", "r²SCAN puts Cu's and Ag's filled d levels too high, so such a compound's gap is typically 0.8 to 1.5 eV too narrow, and can close."], "caution": "The crystal's structure or ground state is in some doubt; see the notes after the results.", "values": {"electron_frohlich_coupling": 1.79, "electron_polaron_binding_meV": 158, "electron_polaron_mass_m_e": 0.53, "hole_frohlich_coupling": null, "hole_polaron_binding_meV": null, "hole_polaron_mass_m_e": null, "mean_longitudinal_polar_phonon_meV": 86}, "structure": {"cell": {"a": 8.395, "c": 8.43}, "sites": [["Cu", "1a", 0, 0, 0], ["Mg", "1c", 0.5, 0.5, 0], ["Mg", "1d", 0.5, 0.5, 0.5], ["Mg", "2e", 0, 0.5, 0.5], ["Mg", "2f", 0, 0.5, 0], ["Mg", "4j", 0.2481, 0.2481, 0], ["Mg", "4k", 0.2501, 0.2501, 0.5], ["Mg", "8s", 0.2481, 0, 0.2468], ["Mg", "8t", 0.2496, 0.5, 0.2489], ["Al", "1b", 0, 0, 0.5], ["O", "2g", 0, 0, 0.2806], ["O", "2h", 0.5, 0.5, 0.2514], ["O", "4i", 0, 0.5, 0.2539], ["O", "4l", 0.2594, 0, 0], ["O", "4m", 0.2391, 0, 0.5], ["O", "4n", 0.251, 0.5, 0], ["O", "4o", 0.2485, 0.5, 0.5], ["O", "8r", 0.2494, 0.2494, 0.2504]], "relaxed_in": "r²SCAN", "starting_structure": "a calculated one from the Materials Project"}, "ground_state": {"method": "r²SCAN", "program": "dft", "energy_above_hull_meV_per_atom": 25, "magnetic_order": "none"}, "notes_on_the_results": {"notes": ["ε∞ is 3.08 and ε₀ is 10.5, and 1/ε∞ − 1/ε₀, as a mean over directions, is 0.230. The longitudinal polar modes that screen most lie at about 85 meV.", "Electrons: the conductivity mass is 0.38, and α uses ⟨√m⟩² = 0.38. Summed over the polar modes, α is 1.79, and with a mean phonon of 86 meV the length √(ħ/2mω) is 10.8 Å. The polaron is bound by 158 meV, and its mass is 0.53.", "Holes: the conductivity mass is 21, and α uses ⟨√m⟩² = 27. Summed over the polar modes, α is 15.10, and with a mean phonon of 86 meV the length √(ħ/2mω) is 1.3 Å. The polaron is bound by 2320 meV, and its mass is 25000. By direction and band, the masses run from about 17 to 130 or more, so one mass stands for them only roughly. The polaron's binding and mass are unsure, since so strongly coupled a carrier may well trap itself and hop, which a large polaron's model doesn't describe. None of these numbers for the holes counts as a value, since their band is so far from a parabola that the fitted conductivity mass may be far too light.", "The remaining notes are on the crystal's structure and ground state.", "Learned potentials relaxed some other structures of this formula and put them higher, and DFT didn't calculate them, so one may still be lower."]}, "run_times": {"this_property": ["r²SCAN DFPT Γ-point phonons, permittivity and Born charges with their ground state (64 atoms, 36 k-points, further k-points of its own for the field's response): 9.6 min on 16 vCPUs (AMD EPYC).", "r²SCAN single point with band energies, 2 runs (64 atoms, 3×3×3 k-mesh, bands at 49 k-points): 24 to 31 s each on 16 vCPUs (AMD EPYC).", "Together these used 2.8 vCPU-hours."]}}